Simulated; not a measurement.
{"formula": "YAgSe2", "space_group": "R-3m", "property": "spin–orbit splittings at the band edges", "method": {"name": "r²SCAN with spin–orbit coupling", "program": "dft", "known_error": "In our tests on 11 semiconductors with no atom heavier than tellurium, r²SCAN's split-off energies were typically 5% under the measured ones (in Carrier and Wei, arXiv:cond-mat/0403409), while its gaps are usually too narrow, and its spin splittings have had only one test against measurement (Sakano et al., arXiv:1205.3005)."}, "notes": ["The bands, and so the gap, were made self-consistent with spin–orbit coupling, with no atom moved.", "The crystal has an inversion, which with time reversal keeps every level twofold, so no band's spins are split.", "Coordinates of k are in the reciprocal axes of the conventional cell.", "The remaining notes are on the crystal's structure and ground state.", "r²SCAN+rVV10 puts Cu's and Ag's filled d levels too high, so such a compound's gap is typically 0.6 to 1.1 eV too narrow, and can close."], "caution": "The crystal's structure or ground state is in some doubt; see the notes after the results.", "values": {"r²SCAN_gap_without_the_coupling_eV": 1.89, "r²SCAN_gap_with_the_coupling_eV": 1.74, "valence_top_at": "zone-boundary point k = (0, 0, 1.5)", "conduction_bottom_at": "Γ", "valence_spin_splitting_meV": 0, "valence_spin_splitting_coefficient_α_eV_Å": 0, "conduction_spin_splitting_meV": 0, "conduction_spin_splitting_coefficient_α_eV_Å": 0}, "structure": {"cell": {"a": 4.178, "c": 23.793}, "sites": [["Ag", "3a", 0, 0, 0], ["Y", "3b", 0, 0, 0.5], ["Se", "6c", 0, 0, 0.103]], "relaxed_in": "r²SCAN+rVV10", "starting_structure": "a calculated one from the Alexandria database"}, "ground_state": {"method": "r²SCAN+rVV10", "program": "dft", "energy_above_hull_meV_per_atom": 122, "magnetic_order": "none"}, "notes_on_the_results": {"notes": ["Without the coupling, neither edge is a threefold level that lies clear of the other bands, so no split-off energy is given.", "The remaining notes are on the crystal's structure and ground state.", "The crystal lies 122 meV per atom above another structure of this formula, one built by analogy with a form of YAgTe₂, in space group P-42_1m.", "Another structure of this formula, one from the Materials Project in space group P2_12_12_1, lies 109 meV per atom below the crystal."]}, "run_times": {"this_property": ["r²SCAN single point, 2 runs (4 atoms): 4 s (100 k-points) and 11 s (392 k-points) on 4 vCPUs (Intel Xeon).", "r²SCAN single point with band energies, 3 runs (4 atoms, 100 k-points): from 5 s (bands at 13 k-points) to 7 s (bands at 68 k-points) on 4 vCPUs (Intel Xeon), summing to 17 s.", "r²SCAN+SOC single point with band energies (4 atoms, 100 k-points, with a search for the band edges over many further k-points): 6 s on 16 vCPUs (Intel Xeon).", "Together these used 3.7 vCPU-minutes."]}}